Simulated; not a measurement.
{"fragment": "Rh(acac)(cod)", "formula": "RhC13H19O2", "covered_by": "H*, 8 in the cell, or 5.1 a nm²", "abbreviations": {"acac": "acetylacetonate, C5H7O2", "cod": "1,5-cyclooctadiene, C8H12"}, "face": "Rh(111)", "about": "Part of a network of reactions for the thermal atomic layer deposition of Rh on itself. The slab was cut from the crystal at rev-vdW-DF2's lattice (a = 3.811 Å), and is 6.6 Å thick, with its lowest 50% of atoms held. In rev-vdW-DF2's tests of this slab with Cl, CO and an adatom, a finer k-mesh than the energies' moved an energy of adsorption by up to 0.01 eV (0.6%), a wider cell (where the site was the same) by 0.04 eV (2.1%), and more held layers by 0.06 eV (3.0%), where the percentages are of those energies' mean size. The clean slab has no moment in rev-vdW-DF2, but r²SCAN+rVV10 has a magnetic state that is 3 meV an atom lower, which isn't used.", "method": "Plane-wave PAW DFT in our DFT code. rev-vdW-DF2 made the structures and vibrations, from starts that learned potentials proposed, and r²SCAN+rVV10, optB88-vdW and RPBE are single points on those structures. optB88-vdW is close kin to rev-vdW-DF2, so their agreement shows little. RPBE has no dispersion, so it binds large fragments too weakly, to the slab and to each other. A star marks what is adsorbed. Energies are electronic, with no zero-point energy unless they say so. PET-MAD ran with D3 dispersion. The slab is Rh100, with its lowest 50 atoms held, in a cell of 1.57 nm² by 27.5 Å, with a dipole correction. Its k-mesh is 2×2 shifted for structures and 3×3 for energies, which are extrapolated from a Gaussian smearing of 0.2 eV. Each energy had a search for lower electronic states. rev-vdW-DF2's also tested for a magnet, and the other methods have spin only where it found one. In a bond or a structure the slab's atoms are marked (s) and the layer's (l), and z is from the slab's highest atom under the layer alone. Atoms count as bonded within 1.22 times the sum of their covalent radii plus 0.1 Å, and hollows of different stacking aren't told apart. Wavenumbers are with the slab held still, so by the reduced mass the stretch of a bond to one of its atoms is too low, by up to about half where that atom is much the lighter. The layer is held still too, so the stretch of a heavy atom's bond to one of its light atoms can be several times too low. The layer's copies are spectators, and whatever the equation names is added to them. Every structure has that same count, which stay whole on the slab but are arranged anew, and its energy is taken against the layer alone, as its own search arranged it, which needn't be the lowest way. What is added can squeeze the spectators into the rest of a small cell, which can cost more than on a wide face at this coverage. Only a metal atom that is added, bare or in a complex, may bond to spectators, and not if one of its ligands is their like. Any other bond to one counts as another species, and so as another step. Whether such a layer would form, or last at a process's temperature, isn't tested here.", "the_layer_alone_in_rev-vdW-DF2": {"copies_by_their_bonds": {"H to 3 Rh": 8}}, "known_errors": ["Against 9 binding energies of H, O and small molecules on Ru, Rh and Ir, derived from measurements, the mean absolute error was 0.33 eV (29% of the mean size) in rev-vdW-DF2, 0.49 (43%) in r²SCAN+rVV10, 0.33 (29%) in optB88-vdW and 0.29 (25%) in RPBE. In rev-vdW-DF2, all of them were too strong. RPBE's error is mostly that of NH₃ and two alkanes, which it binds too weakly or not at all. In rev-vdW-DF2, 7 differences between them of over 0.2 eV (0.61 on average) were 25% off, and 100% had the right sign. So rev-vdW-DF2 missed our pass mark (0.2 eV and 25%, with differences under 50% off and 85% right in sign). Trends between faces are barely tested. No measured case had a halogen, a precursor or a large ligand, or was on Mo or a compound.", "In all 26 whole reactions that were checked against tabulated enthalpies (of metal halides, carbonyls and RuO₄), all four methods put the way from the gaseous precursor to the film too far uphill, by a mean 1.6 to 1.9 eV a molecule (47% to 57% of the mean size). Their spread doesn't show this error, and how it's shared among the steps is unknown.", "That check is of clean faces. Among spectators only two values were checked, water's binding among O on Ru and CO's barrier to burning among O on Rh (with 0.44 of a layer, against the measured 0.5), and the mean absolute error was 0.18 eV (20% of the mean size) in rev-vdW-DF2, 0.33 (37%) in r²SCAN+rVV10, 0.18 (21%) in optB88-vdW and 0.27 (30%) in RPBE. These are too few for a pass.", "A lower arrangement may exist. A fragment that is no step's reactant has seldom had such a start.", "Of 161 random states and tops on covered faces, a search twice as long from another seed found one lower by over 0.1 eV for 29 (18%), by 1.12 eV at most, and only a higher one for 25. It found one for 1 of the 2 that had none.", "In 14 random cases with no spin in the narrower cells, VASP's r²SCAN+rVV10 gave the saddles' heights over their two ends within 0.008 eV of this program's on average (1.0% of their mean size), and 0.04 eV at worst."], "search": "The learned potential PET-MAD relaxed 56 starts, and then 64 changes to the lowest. The starts brought the free molecule down onto the layer or into a hole in it, or took its poses from the clean face, so a lower form may lie behind a barrier. Another learned potential relaxed the lowest again. DFT relaxed 5 of the proposed structures.", "reaction": "Rh(acac)(cod)(g) → Rh(acac)(cod)*", "its_energy_eV": {"covered": {"rev-vdW-DF2": -2.59, "r²SCAN+rVV10": -3.3, "optB88-vdW": -2.66, "RPBE": 0.65, "range": "3.95 eV, 172% of their mean size (0.71 eV without RPBE)", "signs": "differ, but only by RPBE's"}, "clean": {"rev-vdW-DF2": -2.69, "r²SCAN+rVV10": -3.38, "optB88-vdW": -2.74, "RPBE": 0.5}}, "rise_from_the_clean_face_eV": {"rev-vdW-DF2": 0.09, "r²SCAN+rVV10": 0.08, "optB88-vdW": 0.09, "RPBE": 0.15, "range": "0.07 eV, 68% of their mean size (0.01 eV without RPBE)", "signs": "agree"}, "entrance": "PET-MAD pressed the molecule through the layer onto the slab and lifted it off in several ways, and DFT relaxed only the highest point of the lowest one or two, with the height of its centre held and springs that keep its bonds from stretching far, which can raise it. A point whose layer then moved by over 0.8 Å is passed over, so the easiest way in may be lower. It lay 2.8 Å from the slab, and at -0.79 eV against the free molecule in rev-vdW-DF2. So no clear barrier over the gas was seen, but the potential may hide one further in.", "in_rev-vdW-DF2": {"bonded": "Rh to 2 Rh; C to 1 Rh (×3); O to 1 Rh (×2)", "bonded_on_the_clean_face": "Rh to 2 Rh; C to 1 Rh (×3); O to 1 Rh (×2)", "bonds_to_the_slab_Å": {"Rh1–Rh(s)": [3.03, 3.03], "C6–Rh(s)": [2.19], "O7–Rh(s)": [2.14], "C8–Rh(s)": [2.18], "C10–Rh(s)": [2.16], "O15–Rh(s)": [2.09]}, "own_bonds_Å": {"C2–C6": 1.51, "Rh1–O7": 2.09, "C6–O7": 1.37, "C6–C8": 1.44, "C8–C10": 1.47, "C10–C11": 1.52, "Rh1–O15": 2.13, "C10–O15": 1.39, "Rh1–C16": 2.12, "Rh1–C18": 2.13, "C16–C18": 1.41, "C18–C20": 1.51, "C20–C23": 1.54, "Rh1–C26": 2.15, "C23–C26": 1.52, "Rh1–C28": 2.11, "C26–C28": 1.41, "C28–C30": 1.51, "C16–C33": 1.52, "C30–C33": 1.53}, "bader_charge_e": -0.32, "bader_charges_e": {"Rh1": 0.64, "C2": 0.02, "C6": 0.5, "O7": -1.02, "C8": -0.09, "C10": 0.46, "C11": 0.03, "O15": -1.0, "C16": -0.07, "C18": -0.08, "C20": 0.04, "C23": 0.04, "C26": -0.09, "C28": -0.07, "C30": 0.06, "C33": 0.05}, "work_function_eV": {"the_layer_alone": 5.48, "with_it": 4.2}, "wavenumbers_cm-1": "44 54 69 78 83 93 119 163 169 173 177 186 237 241 246 249 255 263 298 330 345 371 379 384 399 425 449 478 492 499 523 559 564 641 662 686 767 782 795 814 818 825 851 860 871 876 933 946 961 963 984 988 991 996 1001 1050 1054 1074 1139 1143 1157 1168 1189 1193 1213 1224 1245 1265 1285 1302 1317 1338 1342 1346 1348 1384 1389 1392 1411 1416 1418 1420 1423 1447 1454 1468 2791 2868 2870 2884 2888 2898 2902 2929 2938 2949 2956 2972 2982 2989 3018 3020 3023 3023 3032", "to_the_nearest_spectators_Å": ["H22–H(l) 2.44", "H19–H(l) 2.68", "H9–H(l) 2.78"], "structure_Å": "Rh1 0.00 0.00 2.66; C2 -2.03 3.64 2.84; H3 -1.74 3.51 3.90; H4 -1.34 4.39 2.41; H5 -3.05 4.03 2.78; C6 -1.88 2.31 2.14; O7 -0.57 1.92 2.07; C8 -3.02 1.42 2.11; H9 -3.94 1.87 2.51; C10 -3.08 -0.05 2.03; C11 -3.99 -0.74 3.03; H12 -3.55 -0.65 4.04; H13 -4.08 -1.81 2.78; H14 -4.99 -0.29 3.04; O15 -1.86 -0.70 1.91; C16 1.00 0.88 4.30; H17 0.53 1.86 4.42; C18 1.92 0.72 3.24; H19 2.13 1.61 2.62; C20 2.97 -0.35 3.22; H21 3.75 -0.14 3.98; H22 3.49 -0.29 2.24; C23 2.41 -1.78 3.39; H24 2.95 -2.46 2.71; H25 2.60 -2.16 4.41; C26 0.92 -1.89 3.09; H27 0.68 -2.60 2.28; C28 -0.13 -1.63 3.99; H29 -1.08 -2.13 3.77; C30 0.01 -1.15 5.42; H31 -0.97 -0.79 5.75; H32 0.27 -1.99 6.08; C33 1.04 -0.01 5.54; H34 2.05 -0.41 5.67; H35 0.82 0.59 6.43; Rh(s) -1.29 -0.31 -0.06; Rh(s) 1.39 -0.24 -0.02; Rh(s) -2.66 2.15 0.09; Rh(s) 0.02 2.09 0.02; Rh(s) -3.96 -0.23 0.07; H(l) 5.43 -1.02 0.95; H(l) 2.72 3.62 0.95; H(l) -5.35 3.68 0.95"}, "run_times": ["a search for a fragment's layers with the learned potential PET-MAD (137 atoms): 1,607 s on 16 vCPUs (AMD EPYC).", "anneals by molecular dynamics, and relaxations with a learned potential, and not DFT (108 atoms): 67 s on one shared H100.", "relaxations with a learned potential, and not DFT, 2 runs (108 to 143 atoms): 1 to 2 s each on one shared H100.", "rev-vdW-DF2 relaxation of a slab in our DFT code, 9 runs (108 to 143 atoms): 54 to 1,712 s each on 16 vCPUs (AMD EPYC, Intel Xeon).", "rev-vdW-DF2 single point on a slab in our DFT code, with a search for lower electronic states, 5 runs (108 to 143 atoms): 49 to 4,201 s each on 16 vCPUs (AMD EPYC, Intel Xeon).", "a search for a fragment's poses with the learned potential PET-MAD (135 atoms): 2,110 s on 16 vCPUs (AMD EPYC).", "a search for a fragment's poses among spectators with the learned potential PET-MAD (143 atoms): 1,866 s on 16 vCPUs (Intel Xeon).", "r²SCAN+rVV10 single point on a slab in our DFT code, with a search for lower electronic states, 3 runs (108 to 143 atoms): 271 to 1,070 s each on 16 vCPUs (AMD EPYC, Intel Xeon).", "optB88-vdW single point on a slab in our DFT code, with a search for lower electronic states, 2 runs (108 to 143 atoms): 90 to 178 s each on 16 vCPUs (AMD EPYC).", "RPBE single point on a slab in our DFT code, with a search for lower electronic states, 2 runs (108 to 143 atoms): 100 to 135 s each on 16 vCPUs (AMD EPYC).", "rev-vdW-DF2 force constants of an adsorbate by finite differences in our DFT code, 6 runs (143 atoms): 1,482 to 4,739 s each on 16 vCPUs (AMD EPYC, Intel Xeon).", "rev-vdW-DF2 relaxation with a molecule's height held in our DFT code, with the learned potential PET-MAD choosing the steps (143 atoms): 2,720 s on 16 vCPUs (Intel Xeon).", "rev-vdW-DF2 single point on a slab in our DFT code, with a search for lower electronic states (143 atoms): 398 s on 32 vCPUs (AMD EPYC).", "optB88-vdW single point on a slab in our DFT code, with a search for lower electronic states (143 atoms): 570 s on 32 vCPUs (AMD EPYC).", "RPBE single point on a slab in our DFT code, with a search for lower electronic states (143 atoms): 441 s on 32 vCPUs (AMD EPYC)."]}